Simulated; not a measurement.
{"formula": "MnAsO4", "space_group": "Pnma", "property": "magnetic ordering temperature, exchange couplings and magnons", "method": {"name": "r²SCAN+U (U = 1.7 eV on Mn) fit to collinear orders' energies, with a classical Monte Carlo", "program": "The DFT code and UppASD 6.0.2", "known_error": "On oxides and fluorides with a U it was mostly too low, and came within a quarter of the measured ordering temperature for 7 of 9 in our first test but only 1 of 11 in a second, where it gave 0.1 to 2 times the measured one, and it was far too high for a ferromagnetic iodide."}, "notes": ["The couplings are from the energies of collinear orders, with the relaxed crystal held. 21 runs were made, in cells of up to 48 atoms. The k-meshes have 16 to 36 points.", "The magnons are from linear spin-wave theory without anisotropy.", "The Curie–Weiss temperature is much rougher than an ordering temperature, and can have the wrong sign where couplings compete.", "A coupling's neighbours are the number of such pairs that an atom of its first site has, on average.", "With the same couplings, quantum spins S would have mean-field and Curie–Weiss temperatures (S + 1)/S times as large as these classical ones.", "With a U the couplings and magnons may still be too strong. Classical spins order too low, which can hide that in the temperature.", "The remaining notes are on the crystal's structure and ground state.", "In our tests on oxides, the gap in r²SCAN with a U missed measured ones by 0.5 eV on average, and was about as often too wide as too narrow.", "r²SCAN+U can choose the wrong magnetic order, or give one to a crystal that really has none."], "caution": "Some of these results are doubtful; see the notes after them.", "values": {"neel_temperature_K": 18, "mean_field_temperature_K": 27, "curie_weiss_temperature_K": -26, "model_keeps_the_order": true, "magnon_bandwidth_meV": 4.7, "fastest_magnon_speed_km_per_s": 1.7, "slowest_magnon_speed_km_per_s": 0.49, "mean_spins_with_what_they_induce_μB": {"Mn": 4.0}, "chief_couplings": [{"pair": "Mn–Mn", "distance_Å": 3.95, "neighbours": 4, "spins": "opposed", "J_meV": -1.37}, {"pair": "Mn–Mn", "distance_Å": 4.96, "neighbours": 2, "spins": "parallel", "J_meV": -0.56}, {"pair": "Mn–Mn", "distance_Å": 5.34, "neighbours": 2, "spins": "parallel", "J_meV": 0.68}, {"pair": "Mn–Mn", "distance_Å": 5.4, "neighbours": 2, "spins": "opposed", "J_meV": -0.66}, {"pair": "Mn–Mn", "distance_Å": 5.96, "neighbours": 2, "spins": "parallel", "J_meV": -0.14}, {"pair": "Mn–Mn", "distance_Å": 6.03, "neighbours": 2, "spins": "parallel", "J_meV": 0.1}]}, "structure": {"cell": {"a": 10.073, "b": 6.033, "c": 4.958}, "sites": [["Mn", "4c", 0.2197, 0.25, 0.0719], ["As", "4c", 0.4043, 0.25, 0.5899], ["O", "4c", 0.0683, 0.25, 0.8505], ["O", "4c", 0.3823, 0.25, 0.2538], ["O", "8d", 0.1727, 0.5369, 0.2505]], "relaxed_in": "r²SCAN+U (U = 1.7 eV on Mn)", "starting_structure": "a calculated one from the Alexandria database"}, "ground_state": {"method": "r²SCAN+U", "program": "dft", "energy_above_hull_meV_per_atom": 36, "magnetic_order": "antiferromagnetic"}, "notes_on_the_results": {"notes": ["Some of its fitted couplings may be false, so none of these values can be relied on.", "They are fitted to E = −Σ J e·e over pairs of unit vectors, so a positive J favours parallel spins. There are 7 couplings, out to 6.4 Å, which take in those of longer bonds. Of the couplings, 1 is too small to tell from none, and taken as none. The fit misses the energies by 0.08 meV per spin, where those energies span 6.8 meV per spin. So large a misfit could hide weak couplings that matter, so the results are rough.", "All of one atom's couplings add up to: Mn +6.98 meV. In such a sum each counts as positive where it favours this order. In the model, parallel spins lie 6.8 meV per spin above this order, with the structure held.", "In the model this order is stable against every small turn, so no spiral, canting or other order lies lower.", "The fit has strong couplings of opposite signs at about 5.3 Å. They may stand in for a longer bond that it lacks, in which case its ordering temperature and magnons may be far off.", "The remaining notes are on the crystal's structure and ground state.", "The crystal lies 36 meV per atom above another structure of this formula, a measured one (COD 4344916) in space group P2_1/c.", "In rougher runs, whose k-points may differ, another magnetic order lies only 2.0 meV per Mn above the one that is given, and has a gap in r²SCAN+U that is about 0.6 eV narrower."]}, "run_times": {"this_property": ["r²SCAN+U single point, 3 runs (24 atoms, 36 k-points, spin-polarised): 19 to 75 s each on 4 vCPUs (Intel Xeon), summing to 2.0 min.", "r²SCAN+U single point, 18 runs (spin-polarised): from 6 s (24 atoms, 36 k-points) to 29 s (48 atoms, 16 k-points) on 16 vCPUs, summing to 5.0 min.", "UppASD, classical Heisenberg Monte Carlo temperature scan with the model's ground state and spin waves (4 spins and 28 couplings per cell, supercells of some thousands of spins): 17 s on 16 vCPUs (Intel Xeon).", "Together these used 93 vCPU-minutes."]}}